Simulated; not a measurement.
{"what": "Modifying a surface, as before an etch: added Cl, on bare Au(100)", "coverage": "4 Cl atoms in the cell, which is 3.0 per nm², or 1/4 for each (1×1) cell of the unreconstructed face", "series": "The coverage changes, through 1, 4, 8, 12, 16 and 24 in the cell.", "method": "Plane-wave PAW DFT in our DFT code, with a smooth cutoff centred on 570 eV, a Γ-centred 3×3 mesh, a dipole correction, and Gaussian smearing of 0.2 eV, extrapolated to zero. Slabs and gases were relaxed in r²SCAN+rVV10. RPBE and rev-vdW-DF2 are single points on the r²SCAN+rVV10 structures and lattice, and of those only rev-vdW-DF2 has dispersion. The cell keeps the untreated lattice, so a modified layer can be strained. Energies have no zero-point, thermal or spin–orbit terms, and none is a barrier. Each slab's energy had a search for lower electronic states, spin-polarised ones included. Each gas is the lowest of a few shapes, in each functional's own lowest spin, which needn't be the measured ground state.", "starting_surface": "Au₈₀, over 134.5 Å². The slab was cut from the bulk crystal, with 5 atomic layers. The lowest 2 are held at the bulk's places. It lacks any reconstruction that needs a larger cell or another number of atoms, which the real clean face can have.", "search": "Basin hopping with short anneals, on the learned potentials PET-MAD-XS and PET-MAD-S (1.6), which have no spin, tried 10,000 structures, with the added atoms on the surface, in its bonds and beneath it. The lowest structures with other added elements were also tried here, first on a learned potential. The surface's own atoms could move, but none was added or lost. A structure didn't count if a molecule had come off, if two like added atoms had bonded, if one lay among the held atoms, or if it stood over 6 Å above the starting top. DFT calculated 16 of them and relaxed 10, with PET-MAD-S choosing the optimiser's steps. DFT ranked them without spin, apart from the few that had a search for lower states. The lowest in this cell needn't be the real surface's form, nor one that it can reach.", "known_errors": "This kind's check against measurements passed for structures, and missed for energies and levels. In r²SCAN+rVV10, 25 bond lengths of adatoms on metals, Si and Ge were off by a mean 1.3% (0.03 Å), and the commonest site was right in all 30 layers, though for I on Ni(100) the lowest structure was a rebuilt one, and not the measured overlayer. It overbound H, O, Cl and I on metals by a mean 12% of the bond to the free atom (0.41 eV in 14 cases, against a mark of 8%), and by 28% in the four with a halogen. On those 14, rev-vdW-DF2 erred by 12% and RPBE by 5%. They take the lowest calculated coverage, which can be below the measured one. In r²SCAN+rVV10, eight changes of a work function, ionisation energy or electron affinity were off by a mean 38% (0.51 eV, against a mark of 25%), and 11 of 12 measured signs were right. The largest error was 87% (2.6 eV), for O on diamond, where the search found a rebuilt layer that the real surface needn't have. Against nine measured enthalpies of reactions among main-group gases, the bare electronic energies were off by a mean 2% (0.16 eV) in r²SCAN+rVV10, 8% in RPBE, 5% in rev-vdW-DF2 and 2% in HSE06. Against four of tungsten's fluorides, which also lack spin–orbit coupling, r²SCAN+rVV10 overbound by a mean 7% (0.9 eV). Removal energies haven't been checked against measurements, and aren't etch rates. They can jump by several eV between coverages, with how well the hole heals. Of about 1,600 whose remaining atoms another calculation also reached, a fifth were over 10% lower with the rest in its lowest known form. RPBE's removal energies can be far below the others'. In one test each on Si, TiN and HfO₂, relaxing the slabs in RPBE at its own volume raised them by 1, 5 and 19% (up to 0.65 eV), which closed under a fifth of that difference. A second search, twice as hard and from another seed, ended over 0.05 eV a cell above or below the first in 3 of 78 plain overlayers, and in 33 of 76 rebuilt layers. Those 33 differed by a median 3% of the mean reaction energy (0.04 eV), and four by over 10%. On the same structures and one k-point, VASP differed from our DFT code by a mean 0.7% in both 173 reaction energies (0.01 eV) and 100 removal energies (0.03 eV).", "lowest_structure_in_r²SCAN+rVV10": "The added atoms lie on the surface, and break none of its back bonds.", "reaction_energies_eV (negative is downhill)": [{"reaction": "1/2 Cl₂(g) → Cl(surface)", "mean_from_the_starting_surface": {"r²SCAN+rVV10": -1.6, "RPBE": -0.84, "rev-vdW-DF2": -1.31}, "methods_on_its_sign": "they agree", "mean_from_1_to_4_in_the_cell": {"r²SCAN+rVV10": -1.61, "RPBE": -0.83, "rev-vdW-DF2": -1.31}}, {"reaction": "Cl(g) → Cl(surface)", "mean_from_the_starting_surface": {"r²SCAN+rVV10": -2.91, "RPBE": -2.14, "rev-vdW-DF2": -2.72}, "methods_on_its_sign": "they agree"}, {"reaction": "HCl(g) → Cl(surface) + 1/2 H₂(g)", "mean_from_the_starting_surface": {"r²SCAN+rVV10": -0.64, "RPBE": 0.06, "rev-vdW-DF2": -0.45}, "methods_on_its_sign": "they disagree, though the two with dispersion agree"}], "taking_off_an_atom": {"about": "The energy to take one atom of the surface into the gas, alone or with ligands from within 5 Å. PET-MAD-S ranked up to 12 unlike atoms that have enough within that reach, mostly with only their own and the nearest others, and DFT relaxed what the easiest of those left behind. That had no further search, so each value is an upper bound on its reaction's energy in this cell. A lone atom was taken from a modified site. Bonds and moves are net changes, since a like atom can drop into the hole. Only these products were tried.", "from_this_surface": [{"leaves_as": "Au(g)", "its_unpaired_electrons_in_r²SCAN+rVV10": 1, "energy_eV": {"r²SCAN+rVV10": 4.24, "RPBE": 2.56, "rev-vdW-DF2": 3.69}, "methods_on_the_sign": "they agree", "bonds_cut": {"Au–Au": 7, "Au–Cl": 1}, "net_bonds_gained_by_the_rest": {"Au–Cl": 1}, "atoms_tried": 1, "largest_move_of_the_rest_Å": 1.12}, {"leaves_as": "AuCl(g)", "its_unpaired_electrons_in_r²SCAN+rVV10": 0, "energy_eV": {"r²SCAN+rVV10": 3.94, "RPBE": 1.85, "rev-vdW-DF2": 3.32}, "methods_on_the_sign": "they agree", "bonds_cut": {"Au–Au": 7, "Au–Cl": 1}, "its_ligands": "It had 1 of its 1 ligand already.", "atoms_tried": 2, "largest_move_of_the_rest_Å": 0.29}], "from_the_starting_surface": [{"leaves_as": "Au(g)", "its_unpaired_electrons_in_r²SCAN+rVV10": 1, "energy_eV": {"r²SCAN+rVV10": 4.23, "RPBE": 2.85, "rev-vdW-DF2": 3.81}, "methods_on_the_sign": "they agree", "bonds_cut": {"Au–Au": 8}, "atoms_tried": 1, "largest_move_of_the_rest_Å": 0.12}]}, "the_modified_layer": {"about": "All in r²SCAN+rVV10, as means over each group. For the surface's own atoms, two numbers are the values before and after the modification. Bonds are judged by distance. A back bond joins two of the starting surface's atoms, other than H and terminal groups, and counts as broken once it's 25% longer or another atom has gone into it. ICOHP (more negative for a stronger covalent bond, and not a bond energy) and the bond order ICOBI come from our DFT code's own, still provisional projection, and compare only between bonds of the same elements. Bader's charges are left out where their basins are in doubt. Löwdin's depend on the projection, and show only trends.", "added_atoms": [{"atoms": "4 Cl, bonded to 2 Au", "height_over_those_Å": 1.85, "Bader_charge_e": -0.41, "Löwdin_charge_e": -0.44, "Cl–Au": {"length_Å": 2.472, "ICOHP_eV": -1.58, "ICOBI": 0.25}}], "lowest_and_highest_added_atom_over_the_starting_top_Å": [1.9, 1.9], "mean_distance_to_the_nearest_like_added_atom_Å": {"Cl": 4.1}, "the_surface's_atoms": [{"atoms": "8 Au, bonded to 1 Cl of the added atoms", "rise_Å": 0.05, "Bader_charge_e": [-0.05, 0.13], "change_of_Löwdin_charge_e": 0.19, "back_bonds_an_atom": {"before": 8.0, "kept": 8.0}, "kept_back_bonds": {"to": "Au", "length_Å": [2.891, 2.953], "ICOHP_eV": [-0.71, -0.63], "ICOBI": [0.116, 0.102]}}], "broken_back_bonds_in_the_cell": 0}, "levels_eV": {"work_function_before_and_after": {"r²SCAN+rVV10": [5.12, 5.84], "RPBE": [4.85, 5.56], "rev-vdW-DF2": [5.31, 5.91]}, "its_change": {"r²SCAN+rVV10": 0.71, "RPBE": 0.71, "rev-vdW-DF2": 0.61}}, "other_structures": {"others_that_r²SCAN+rVV10_relaxed_to_within_0.01_to_0.2_eV_a_cell": 1, "some_with_other_sites_or_bonds (which needn't be the next lowest)": [{"r²SCAN+rVV10_energy_above_this_one_eV_a_cell": 0.54, "added_atoms": "4 Cl bonded to 2 Au. Broken bonds of the surface's own: 12. New ones: 8."}]}, "structure": {"about": "Relaxed in r²SCAN+rVV10, in Cartesian Å, and without its 48 deepest atoms.", "cell": [[11.597, 0.0, 0.0], [0.0, 11.597, 0.0], [0.0, 0.0, 28.0]], "added": ["Cl 8.70 7.26 12.08", "Cl 11.60 10.16 12.08", "Cl 2.90 1.46 12.08", "Cl 5.80 4.36 12.08"], "others": ["Au 9.95 10.24 10.23", "Au 4.15 4.44 10.23", "Au 7.05 7.34 10.23", "Au 1.25 1.54 10.23", "Au 1.64 10.07 10.23", "Au 7.44 4.27 10.23", "Au 10.34 7.17 10.23", "Au 4.54 1.37 10.23", "Au 4.27 7.31 10.13", "Au 7.17 10.21 10.13", "Au 10.07 1.51 10.13", "Au 1.37 4.41 10.13", "Au 10.22 4.30 10.13", "Au 1.52 7.20 10.13", "Au 7.32 1.40 10.13", "Au 4.42 10.10 10.13", "Au 5.83 5.77 8.20", "Au 2.93 2.87 8.20", "Au 8.73 8.67 8.20", "Au 0.03 11.57 8.20", "Au 11.56 8.73 8.20", "Au 2.86 0.03 8.20", "Au 5.76 2.93 8.20", "Au 8.66 5.83 8.20", "Au 8.73 11.56 8.10", "Au 5.83 8.66 8.10", "Au 2.93 5.76 8.10", "Au 0.03 2.87 8.10", "Au 11.56 5.84 8.10", "Au 2.86 8.74 8.10", "Au 8.66 2.94 8.10", "Au 5.76 0.04 8.10"]}, "run_times": ["r²SCAN+rVV10 relaxation of the starting surface in our DFT code, with other functionals' single points (80 atoms): 1,830 s on 16 vCPUs (AMD EPYC).", "r²SCAN+rVV10 relaxations of a gas in our DFT code, with other functionals' single points, 6 runs (1 to 2 atoms): 29 to 430 s each on 8 vCPUs (AMD EPYC, AMD EPYC 9755).", "relaxations with the treatment undone, on the learned potential PET-MAD-S (1.6): 38 s on 32 vCPUs (AMD EPYC 9755).", "r²SCAN+rVV10 relaxations of the surfaces that products leave behind, in our DFT code, with other functionals' single points, 2 runs (79 to 82 atoms): 999 to 2,172 s each on 32 vCPUs (AMD EPYC).", "basin hopping on the learned potentials PET-MAD-XS and PET-MAD-S (1.6), 2 runs (84 atoms): 796 to 819 s each on 16 vCPUs (AMD EPYC).", "r²SCAN+rVV10 relaxations of a coverage's candidates in our DFT code, with other functionals' single points (84 atoms): 3,352 s on 32 vCPUs (AMD EPYC).", "relaxations with a learned potential, and not DFT, 2 runs (84 atoms): 1 to 2 s each on one shared H100."]}